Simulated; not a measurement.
{"series": "Cu(acac)2* → Cu(acac)* + acac* (acac is acetylacetonate, C5H7O2), on the clean faces of conductors", "what_changes": "the face", "about": "These values are gathered from the members' own records, and the series may have further members that aren't given here. A pair of members is compared in the methods that have both. The methods disagree on it if two put it in opposite orders, each by more than any stated margin, and it's otherwise too close to tell if one is within that margin. Signs are counted likewise. A percentage is null where the mean size is within the margin. Agreement between methods doesn't show that they're right.", "quantities": [{"quantity": "the reaction's energy, in eV", "methods_and_checks": ["Plane-wave PAW DFT. rev-vdW-DF2 made the structures and vibrations, from starts that learned potentials proposed, and r²SCAN+rVV10, optB88-vdW and RPBE are single points on those structures. optB88-vdW is close kin to rev-vdW-DF2, so their agreement shows little, and RPBE has no dispersion, so it binds large fragments too weakly. A star marks what is adsorbed. Each fragment is alone in its cell on a clean face, where a film that grows is crowded and rough. Energies are electronic, with no zero-point energy unless they say so. Against 9 binding energies of H, O and small molecules on Ru, Rh and Ir, derived from measurements, the mean absolute error was 0.33 eV (29% of the mean size) in rev-vdW-DF2, 0.49 (43%) in r²SCAN+rVV10, 0.33 (29%) in optB88-vdW and 0.29 (25%) in RPBE. In rev-vdW-DF2, all of them were too strong. RPBE's error is mostly that of NH₃ and two alkanes, which it binds too weakly or not at all. In rev-vdW-DF2, 7 differences between them of over 0.2 eV (0.61 on average) were 25% off, and 100% had the right sign. So rev-vdW-DF2 missed our pass mark (0.2 eV and 25%, with differences under 50% off and 85% right in sign). Trends between faces are barely tested. No measured case had a halogen, a precursor or a large ligand, or was on Mo or a compound. In all 26 whole reactions that were checked against tabulated enthalpies (of metal halides, carbonyls and RuO₄), all four methods put the way from the gaseous precursor to the film too far uphill, by a mean 1.6 to 1.9 eV a molecule (47% to 57% of the mean size). Their spread doesn't show this error, and how it's shared among the steps is unknown."], "members": [{"member": "Cu(111)", "rev-vdW-DF2": -0.04, "r²SCAN+rVV10": -0.05, "optB88-vdW": 0.02, "RPBE": -0.54}, {"member": "η₂-CuAl(001)", "rev-vdW-DF2": -1.12, "r²SCAN+rVV10": -0.99, "optB88-vdW": -1.19, "RPBE": -0.93}, {"member": "θ-CuAl₂(001)", "note": "Cu(acac)2* moves an atom of the slab by 0.89 Å, so it doesn't simply lie on the face as that was cut. Cu(acac)* moves distant atoms of the slab by up to 0.51 Å, so its energy may include a change of the face itself. acac* moves an atom of the slab by 0.8 Å, so it doesn't simply lie on the face as that was cut.", "rev-vdW-DF2": -1.49, "r²SCAN+rVV10": -1.41, "optB88-vdW": -1.62, "RPBE": -1.33}, {"member": "θ-CuAl₂(101)", "rev-vdW-DF2": -0.45, "r²SCAN+rVV10": -0.52, "optB88-vdW": -0.38, "RPBE": -0.81}], "agreement": {"margin": 0.05, "all methods but RPBE": {"on_each_member's_sign": {"agree": 3, "disagree": 0, "too_close_to_tell": 1}, "on_each_pair's_order": {"agree": 6, "disagree": 0}}, "all methods": {"on_each_member's_sign": {"agree": 3, "disagree": 0, "too_close_to_tell": 1}, "on_each_pair's_order": {"agree": 6, "disagree": 0}}, "r²SCAN+rVV10 against rev-vdW-DF2": {"on_each_member's_sign": {"agree": 3, "disagree": 0, "too_close_to_tell": 1}, "on_each_pair's_order": {"agree": 6, "disagree": 0}, "mean_difference": 0.0325, "mean_absolute_difference_as_percent_of_the_mean_size": 9.4, "mean_absolute_difference_in_changes_between_members_as_percent_of_their_mean_size": 13.7}, "optB88-vdW against rev-vdW-DF2": {"on_each_member's_sign": {"agree": 3, "disagree": 0, "too_close_to_tell": 1}, "on_each_pair's_order": {"agree": 6, "disagree": 0}, "mean_difference": -0.0175, "mean_absolute_difference_as_percent_of_the_mean_size": 10.6, "mean_absolute_difference_in_changes_between_members_as_percent_of_their_mean_size": 14.5}, "RPBE against rev-vdW-DF2": {"on_each_member's_sign": {"agree": 3, "disagree": 0, "too_close_to_tell": 1}, "on_each_pair's_order": {"agree": 6, "disagree": 0}, "mean_difference": -0.128, "mean_absolute_difference_as_percent_of_the_mean_size": 39.0, "mean_absolute_difference_in_changes_between_members_as_percent_of_their_mean_size": 51.6}}}, {"quantity": "the barrier, as the rise from the reactants to the highest of them, the top and the products, in eV", "methods_and_checks": ["Plane-wave PAW DFT. rev-vdW-DF2 made the structures and vibrations, from starts that learned potentials proposed, and r²SCAN+rVV10, optB88-vdW and RPBE are single points on those structures. optB88-vdW is close kin to rev-vdW-DF2, so their agreement shows little, and RPBE has no dispersion, so it binds large fragments too weakly. A star marks what is adsorbed. Each fragment is alone in its cell on a clean face, where a film that grows is crowded and rough. Energies are electronic, with no zero-point energy unless they say so. Against 15 barriers of small molecules on Ru, Rh, Ir and NiAl, derived from measurements (three are those of functionals that match molecular beams, one of them RPBE), the mean absolute error was 0.41 eV (46% of the mean size) in rev-vdW-DF2, 0.50 (55%) in r²SCAN+rVV10, 0.35 (39%) in optB88-vdW and 0.16 (18%) in RPBE. On average rev-vdW-DF2 put the 7 from the gas 0.56 eV (77%) too low, the 5 splittings on the surface 0.29 eV (31%) too low and the 3 recombinations 0.28 eV (22%) too high. In rev-vdW-DF2, 29 differences between them of over 0.2 eV (0.87 on average) were 58% off, and 86% had the right sign. So rev-vdW-DF2 missed our pass mark (0.2 eV and 25%, with differences under 50% off and 85% right in sign). RPBE met it. Trends between faces are barely tested. No measured case had a halogen, a precursor or a large ligand, or was on Mo or a silicide. In all 26 whole reactions that were checked against tabulated enthalpies (of metal halides, carbonyls and RuO₄), all four methods put the way from the gaseous precursor to the film too far uphill, by a mean 1.6 to 1.9 eV a molecule (47% to 57% of the mean size). Their spread doesn't show this error, and how it's shared among the steps is unknown."], "members": [{"member": "Cu(111)", "rev-vdW-DF2": 0.1, "r²SCAN+rVV10": 0.1, "optB88-vdW": 0.11, "RPBE": 0.0}, {"member": "η₂-CuAl(001)", "note": "On PET-MAD the molecule broke as it landed in 46 of 112 tries, so it probably also has a faster way to split than this one.", "rev-vdW-DF2": 0.3, "r²SCAN+rVV10": 0.41, "optB88-vdW": 0.28, "RPBE": 0.0}, {"member": "θ-CuAl₂(001)", "note": "The Cu–O distance is already 2.24 Å in the minimum before this saddle, which is past what counts as a bond. Cu(acac)2* moves an atom of the slab by 0.89 Å, so it doesn't simply lie on the face as that was cut. Cu(acac)* moves distant atoms of the slab by up to 0.51 Å, so its energy may include a change of the face itself. acac* moves an atom of the slab by 0.8 Å, so it doesn't simply lie on the face as that was cut. On a rigid slab the saddle has no imaginary mode, so its lowest one is left out of the rates. The top moves an atom of the slab by 0.88 Å, so it doesn't simply lie on the face as that was cut. On PET-MAD the molecule broke as it landed in 29 of 64 tries, so it probably also has a faster way to split than this one.", "rev-vdW-DF2": 0.43, "r²SCAN+rVV10": 0.55, "optB88-vdW": 0.45, "RPBE": 0.27}, {"member": "θ-CuAl₂(101)", "note": "In DFT a rough band between a minimum of the reactants and one of the products showed no saddle above both, so the top is the highest minimum on it. Further bonds part past its top. On PET-MAD the molecule broke as it landed in 44 of 112 tries, so it probably also has a faster way to split than this one.", "rev-vdW-DF2": 0.0, "r²SCAN+rVV10": 0.0, "optB88-vdW": 0.0, "RPBE": 0.0}], "agreement": {"margin": 0.05, "all methods but RPBE": {"on_each_member's_sign": {"agree": 3, "disagree": 0, "too_close_to_tell": 1}, "on_each_pair's_order": {"agree": 6, "disagree": 0}}, "all methods": {"on_each_member's_sign": {"agree": 1, "disagree": 0, "too_close_to_tell": 3}, "on_each_pair's_order": {"agree": 3, "disagree": 0, "too_close_to_tell": 3}}, "r²SCAN+rVV10 against rev-vdW-DF2": {"on_each_member's_sign": {"agree": 3, "disagree": 0, "too_close_to_tell": 1}, "on_each_pair's_order": {"agree": 6, "disagree": 0}, "mean_difference": 0.0575, "mean_absolute_difference_as_percent_of_the_mean_size": 27.7, "mean_absolute_difference_in_changes_between_members_as_percent_of_their_mean_size": 31.5}, "optB88-vdW against rev-vdW-DF2": {"on_each_member's_sign": {"agree": 3, "disagree": 0, "too_close_to_tell": 1}, "on_each_pair's_order": {"agree": 6, "disagree": 0}, "mean_difference": 0.0025, "mean_absolute_difference_as_percent_of_the_mean_size": 6.0, "mean_absolute_difference_in_changes_between_members_as_percent_of_their_mean_size": 8.7}, "RPBE against rev-vdW-DF2": {"on_each_member's_sign": {"agree": 1, "disagree": 0, "too_close_to_tell": 3}, "on_each_pair's_order": {"agree": 3, "disagree": 0, "too_close_to_tell": 3}, "mean_difference": -0.14, "mean_absolute_difference_as_percent_of_the_mean_size": 67.5, "mean_absolute_difference_in_changes_between_members_as_percent_of_their_mean_size": 64.4}}}]}